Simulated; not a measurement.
{"formula": "Co2VS3", "space_group": "P2_1/m", "property": "relaxed structure and formation energy", "method": {"name": "r²SCAN+rVV10", "program": "dft", "known_error": "On layered crystals in our tests, it missed measured formation enthalpies by 0.08 eV per atom and volumes by 1.9% on average. Its competing phases and elements may have used one too. Put on one zero, their energies agreed within 0.13 meV per atom in nine of ten, but about one magnetic run in fifty ended in another state."}, "notes": ["A learned potential took the relaxation's first steps, and DFT finished it. No distortion of lower symmetry was looked for, except any that an order of spins or orbitals brings, so the crystal may be unstable against one.", "The hull is built from a list of measured and predicted phases of these elements, in the same method. Most of those were relaxed by a learned potential and then loosely by DFT, which in a few left the potential's cell as it was.", "In our tests the cohesive energies of 22 transition metals missed by 0.4 eV per atom on average, and a compound carries its elements' errors in proportion.", "A label such as Co1 counts that element's sites, in the structure's order.", "Our list of phases has no other structure of this formula, so none was compared.", "Its gap is called direct or indirect in the zone of the magnetic cell, which is twice as large as the crystal's primitive cell and folds its bands.", "r²SCAN's large moments can open a gap in a chalcogenide or pnictide of Fe, Co or Ni that is really a metal, as FeSe is, though a real gap may also be over twice as wide.", "r²SCAN+rVV10 can choose the wrong magnetic order, or give one to a crystal that really has none.", "r²SCAN puts the magnetic metals Cr, Fe and Co too low in energy beside many of their compounds, so this crystal's energy above the hull may be too high."], "caution": "Some of these results are doubtful; see the notes after them.", "values": {"formation_energy_eV_per_atom": -0.65, "energy_above_hull_meV_per_atom": 139, "cohesive_energy_eV_per_atom": 4.67, "band_gap_eV": 0.25, "gap_is_direct": true, "least_direct_gap_eV": 0.25, "density_g_per_cm3": 4.34, "volume_Å3_per_atom": 16.92, "magnetic_order": "antiferromagnetic", "kind_of_order_is_decided_in_this_method": true, "net_moment_μB_per_formula_unit": 0.0, "dimensions_of_bonding": 2, "is_polar": false, "nearest_neighbours_Å": {"Co–S": 2.21, "V–S": 2.28}, "neighbours": {"Co1": "4 S (1 at 2.25, 2 at 2.29 and 1 at 2.32 Å), 2 Co at 2.39 Å and 3 V (1 at 2.60 and 2 at 2.65 Å) [CoS₄ tetrahedron, angles 94 to 118°]", "Co2": "4 S (1 at 2.21, 1 at 2.24 and 2 at 2.27 Å), 2 Co at 2.68 Å and 2 V at 2.69 Å [CoS₄ tetrahedron, angles 98 to 119°]", "V": "5 S (1 at 2.28, 2 at 2.40 and 2 at 2.49 Å) and 5 Co (1 at 2.60, 2 at 2.65 and 2 at 2.69 Å)", "S1": "3 Co (1 at 2.24 and 2 at 2.27 Å) and 1 V at 2.28 Å", "S2": "3 Co (2 at 2.29 and 1 at 2.32 Å) and 2 V at 2.49 Å", "S3": "2 Co at 2.21 and 2.25 Å and 2 V at 2.40 Å"}, "shortest_distances_of_other_pairs_Å": {"V–V": 3.43}, "lowest_mixture_of_other_formulas": [{"formula": "CoS", "space_group": "F-43m", "share_of_atoms": 0.556, "formation_energy_eV_per_atom": -0.494, "structure_is_from": "our own calculations"}, {"formula": "V3S4", "space_group": "C2/m", "share_of_atoms": 0.389, "formation_energy_eV_per_atom": -1.323, "structure_is_from": "the Materials Project"}, {"formula": "Co", "share_of_atoms": 0.056}], "energy_above_that_mixture_meV_per_atom": 139}, "structure": {"cell": {"a": 6.545, "b": 3.435, "c": 9.134, "beta": 98.65}, "sites": [["Co", "2e", 0.0592, 0.25, 0.426], ["Co", "2e", 0.6285, 0.25, 0.0797], ["V", "2e", 0.2189, 0.25, 0.705], ["S", "2e", 0.5462, 0.25, 0.8327], ["S", "2e", 0.7261, 0.25, 0.4829], ["S", "2e", 0.9571, 0.25, 0.1797]], "relaxed_in": "r²SCAN+rVV10", "before_relaxation": {"source": "a guess, made by putting other elements into a known structure and scaling its cell", "space_group": "P2_1/m", "cell": {"a": 7.006, "b": 3.378, "c": 9.479, "beta": 107.78}, "sites": [["Co", "2e", 0.042, 0.25, 0.4306], ["Co", "2e", 0.5942, 0.25, 0.0856], ["V", "2e", 0.2136, 0.25, 0.7029], ["S", "2e", 0.5573, 0.25, 0.8352], ["S", "2e", 0.7325, 0.25, 0.4829], ["S", "2e", 0.9345, 0.25, 0.179]]}}, "notes_on_the_results": {"notes": ["Through its 4 S, Co1 shares edges with 2 Co and 3 V, and corners with 3 Co (Co–S–Co 97 to 123°) and 2 V. Through its 4 S, Co2 shares edges with 2 Co and 2 V, and corners with 3 Co (Co–S–Co 98 to 123°) and 1 V. Through its 5 S, V shares edges with 5 Co and 2 V, and corners with 3 Co.", "The strongest bonds, judged by their lengths, form layers, and the shortest contact between those is S–S at 3.48 Å.", "The formation energy is relative to ferromagnetic fcc Co (lower in r²SCAN+rVV10 than its usual form), bcc V and orthorhombic S₈.", "Against the structure on which the magnetic orders were first compared, the lowest one's relaxation strains the crystal by up to 1.5% and shifts atoms by up to 0.08 Å."]}, "run_times": {"relaxation_and_ground_state": ["The learned potential PET-OMat, first guess at the structure, which DFT may not use (12 atoms): 13 s on 4 vCPUs (Intel Xeon).", "r²SCAN+rVV10 single point (12 atoms, 48 k-points, spin-polarised): 4.6 min on 4 vCPUs (AMD EPYC).", "r²SCAN+rVV10 single point, 9 runs (spin-polarised, light settings): from 53 s (12 atoms, 240 k-points) to 6.3 min (24 atoms, 120 k-points) on 16 vCPUs (AMD EPYC), summing to 32 min.", "r²SCAN+rVV10 relaxation, 9 runs: from 19 s (24 atoms, 96 k-points, spin-polarised, 2 steps) to 1.7 min (24 atoms, 96 k-points, spin-polarised, 9 steps) on 16 vCPUs (AMD EPYC), summing to 6.8 min.", "r²SCAN+rVV10 single point, 42 runs (light settings): from 9 s (12 atoms, 240 k-points) to 37 s (24 atoms, 120 k-points, spin-polarised) on 16 vCPUs (AMD EPYC), summing to 15 min.", "r²SCAN+rVV10 single point with band energies, 2 runs (24 atoms, 96 k-points, spin-polarised): 32 s (bands at 40 k-points) and 48 s (bands at 124 k-points) on 16 vCPUs (AMD EPYC).", "Together these used 15 vCPU-hours."]}}